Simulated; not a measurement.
{"material": "amorphous Mo₇₂B₂₈", "nominal_atomic_percent": {"B": 28.0, "Mo": 72.0}, "how_its_cells_were_made": "The learned potential PET-MAD-S 1.6 cooled 6 melts of about 100 atoms (starting temperature 3700 to 4100 K) at 100 to 110 K/ps, with its pressure corrected to DFT's, to 45% of their starting temperature, and then to 300 K in a few ps. VASP, in r²SCAN at one k-point, without spin, then relaxed each glass's atoms and volume at 0 K. So fast a quench leaves more disorder than a real glass has, and the composition may really crystallise or unmix.", "cell": "Number 2 of 6. One cell's values scatter about the glass's.", "atoms_in_the_cell": {"B": 28, "Mo": 72}, "structure": {"method": "A learned potential's quench, relaxed in r²SCAN by VASP.", "cubic_cell_side_angstrom": 10.967, "positions_angstrom": {"B": [[4.53, 4.51, 4.21], [7.37, 0.66, 10.08], [4.25, 8.63, 5.21], [6.84, 0.37, 4.31], [2.05, 8.6, 1.13], [2.48, 4.08, 1.83], [8.98, 1.58, 10.25], [8.63, 4.52, 8.27], [4.44, 5.18, 10.24], [1.77, 5.63, 6.66], [7.6, 7.6, 3.35], [0.32, 3.36, 10.37], [2.49, 9.75, 8.48], [8.83, 6.28, 8.29], [0.86, 9.88, 9.17], [9.28, 7.32, 6.88], [9.06, 8.92, 10.45], [7.67, 5.95, 3.96], [2.3, 0.81, 3.96], [10.43, 10.5, 2.26], [0.89, 1.7, 7.59], [3.8, 0.99, 1.18], [8.96, 3.52, 2.06], [10.75, 9.43, 5.03], [6.11, 7.27, 10.07], [1.25, 6.29, 8.17], [2.76, 4.55, 3.57], [10.65, 6.41, 2.75]], "Mo": [[9.14, 10.65, 9.05], [3.2, 6.47, 4.9], [7.65, 6.03, 6.24], [8.52, 1.92, 3.66], [5.34, 4.65, 6.32], [0.06, 9.75, 0.27], [3.63, 5.8, 8.13], [6.47, 9.5, 2.8], [0.35, 1.11, 9.73], [2.66, 8.04, 7.12], [0.51, 8.61, 3.03], [7.2, 2.63, 8.87], [6.43, 4.97, 0.21], [6.49, 9.55, 5.6], [10.66, 5.4, 9.56], [5.32, 7.55, 6.96], [4.51, 9.82, 1.18], [8.65, 5.8, 1.92], [1.85, 10.94, 2.1], [1.1, 2.78, 3.39], [3.57, 8.31, 3.0], [4.04, 7.29, 0.14], [0.49, 7.63, 6.06], [0.52, 10.51, 7.1], [10.39, 5.27, 6.89], [9.37, 4.46, 4.13], [2.11, 9.68, 4.9], [2.23, 4.98, 10.63], [8.48, 10.91, 1.01], [10.4, 8.03, 8.75], [9.88, 2.68, 8.27], [0.79, 5.42, 4.46], [2.44, 1.43, 5.94], [4.07, 10.26, 6.83], [1.88, 7.81, 9.78], [7.94, 3.46, 6.26], [0.01, 7.14, 0.57], [2.89, 1.05, 8.46], [5.9, 1.03, 2.21], [5.69, 6.88, 4.35], [9.08, 9.49, 6.53], [0.11, 4.45, 1.5], [6.59, 5.35, 8.64], [6.81, 9.41, 10.77], [2.09, 2.29, 0.42], [6.24, 7.22, 1.56], [2.65, 10.48, 10.58], [4.56, 3.21, 0.67], [4.34, 5.43, 2.18], [10.83, 2.71, 5.81], [6.56, 10.55, 8.08], [7.38, 2.36, 0.82], [8.78, 10.05, 3.94], [1.6, 3.69, 8.28], [4.56, 8.94, 9.22], [3.63, 2.46, 3.1], [8.94, 8.46, 1.77], [8.26, 0.94, 6.27], [2.92, 3.89, 5.78], [5.39, 1.65, 7.08], [7.51, 8.12, 8.32], [8.96, 3.92, 10.68], [4.45, 10.91, 4.19], [0.0, 0.54, 4.21], [4.37, 3.35, 8.92], [1.94, 6.38, 2.21], [8.3, 6.82, 10.51], [10.37, 1.75, 1.3], [9.45, 7.29, 4.49], [5.09, 1.01, 10.2], [6.58, 4.16, 3.07], [5.81, 2.4, 4.73]]}}, "density": {"method": "The volume that VASP's r²SCAN gave after the learned potential's quench.", "known_error": "Against 31 measured amorphous metals it was 3% high on average, and its root-mean-square error in a change was 9%.", "g_per_cm3": 9.08}, "resistivity": {"method": "Calculated by the Kubo–Greenwood formula, in r²SCAN without spin, by our plane-wave PAW DFT code, at 500 eV on a shifted 3×3×3 mesh. The formula's delta function is broadened to a half-width of 0.1 eV at 1/e of its height. The conductivity is averaged over the axes. The structure is VASP's relaxed one, with no thermal motion, so the temperature enters only by the Fermi function. Spin–orbit coupling, localisation beyond the cell, and a real sample's impurities, voids and surfaces are left out.", "known_error": "It narrowly missed our bar on 93 measured amorphous metals with under 40% of Mn, Fe and Co. It was about 10% low on average, and the root-mean-square error of the logarithm was 26% (32% among films), against 53% for one constant. By a split made afterwards, the 71 that are based on transition metals give 21% against 28%, with 83% of clearly different pairs in the right order, where our bar is 85%. All ten that measure over 300 µΩ cm came out at 0.4 to 0.7 of that. Only one of the 93 held nitrogen, and none was a boride or phosphide of an early transition metal.", "cautions": ["Some of these results are doubtful; see the notes after them."], "at_300_k_microohm_cm": 133.0, "at_other_broadenings_microohm_cm": {"0.05 eV": 137.0, "0.2 eV": 130.0, "0.4 eV": 125.0}, "notes_on_the_results": {"cautions": ["In this cell, the program found no broadening at which the conductivity is level at 300 K.", "Among the checked alloys that were calculated at 100 to 200 µΩ cm, one constant did as well as this method (22%), so a small difference from another such alloy may not be real."]}}, "density_of_states": {"method": "Our sums over the same levels, in r²SCAN without spin, by our plane-wave PAW DFT code, each broadened by exp(−x²/s²) with s = 0.15 eV, and counting both spins.", "known_error": "It wasn't checked against measurements. A measured Sommerfeld coefficient is larger than the bare one, by the electrons' coupling to vibrations and spins.", "at_the_fermi_level_per_ev_and_atom": 0.6}, "run_times": ["r²SCAN ground state and Kubo–Greenwood sums in our DFT code (100 atoms): 209 s on 16 vCPUs (AMD EPYC)."]}